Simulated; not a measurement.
{"formula": "BF3", "space_group": "P2_1/c", "property": "orbital make-up of the electronic states", "method": {"name": "r²SCAN+rVV10, with Löwdin's projections of the states", "program": "our DFT code", "known_error": "In our tests on 61 crystals, our DFT code and VASP agreed within 0.05 eV on a centre and 1 point on a share nine times in ten, but another choice of orbitals often changes a share by 10 to 60% of itself, and typically moves a centre by 0.1 eV, or by 0.3 for an early metal's d and 0.7 for a metal's p."}, "notes": ["Our DFT code projects the states on free atoms' orbitals, made orthogonal by Löwdin's method, and our own script averages over energy, so counts and shares are approximate.", "A shell's centre is the mean energy of the middle 80% of its filled states, over all its element's atoms, and its marks are the means around their 10% and 90% points. Its count includes its share of the bonds, so a formally empty shell has one too.", "What a shell has below the lowest energy that is counted, as in the 2s bands of N, O and F, is left out, so its count can be short.", "Energies are from the valence-band top, and states are counted down to −12 eV. A shell may have gaps between its marks, so its centre is a mean and needn't be a level. Weight in a distant band can pull a mark far out, and the centre too.", "The shares of the highest filled and the lowest empty state are means over any states that are degenerate with them. Those within 0.3 eV can differ, since a flatter band nearby can outweigh that state.", "The remaining notes are on the crystal's structure and ground state.", "In a crystal of molecules, the gap in r²SCAN+rVV10 was typically 35 to 45% narrower than by G₀W₀ in our tests."], "caution": "Some of these results are doubtful; see the notes after them.", "values": {"filled_shells": {"B 2p": {"electrons_per_atom": 0.8, "centre_eV": -3.69, "lower_mark_eV": -4.7, "upper_mark_eV": -2.4}, "F 2p": {"electrons_per_atom": 5.5, "centre_eV": -2.12, "lower_mark_eV": -4.8, "upper_mark_eV": -0.4}}, "shares_within_0.3_eV_of_the_valence_band_top_percent": {"F 2p": 100}, "shares_within_0.3_eV_of_the_conduction_band_bottom_percent": {"F 2p": 5, "B 2p": 5, "the rest": 90}, "shares_of_the_highest_filled_state_percent": {"F 2p": 100}, "shares_of_the_lowest_empty_state_percent": {"F 2p": 5, "the rest": 95}}, "structure": {"cell": {"a": 4.441, "b": 13.515, "c": 6.96, "beta": 106.91}, "sites": [["B", "4e", -0.0015, 0.1155, 0.2371], ["B", "4e", 0.3516, 0.6356, 0.7837], ["F", "4e", 0.0575, 0.1178, 0.0621], ["F", "4e", 0.2657, 0.578, 0.2483], ["F", "4e", 0.2074, 0.1516, 0.3971], ["F", "4e", 0.2288, 0.7165, 0.8364], ["F", "4e", 0.2577, 0.549, 0.8315], ["F", "4e", 0.4382, 0.1419, 0.8137]], "relaxed_in": "r²SCAN+rVV10", "starting_structure": "a measured one from the Crystallography Open Database"}, "ground_state": {"method": "r²SCAN+rVV10", "program": "our DFT code", "energy_above_hull_meV_per_atom": 0, "magnetic_order": "none"}, "notes_on_the_results": {"notes": ["The rest of the states lies in shells that aren't named, such as most elements' outer s, or in no orbital, as between the atoms. At the conduction-band bottom it is so large that the named shells are a poor description.", "The remaining notes are on the crystal's structure and ground state.", "The crystal's relaxation moved far from the starting structure.", "Its volume ends 16% smaller and its cell's a ends 7% shorter than in the measured structure from which it began. The calculation leaves out thermal and zero-point expansion."]}, "run_times": {"this_property": ["Our DFT code, r²SCAN+rVV10 single point with density of states (32 atoms, 72 k-points, 468-point k-mesh for the density of states): 64 s on 16 vCPUs (AMD EPYC)."]}}